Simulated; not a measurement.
{"guest": "Sn", "face": "CoSi(100)", "about": "Sn in place of Si, from the face inwards. That bears on whether it gathers at the face of a growing film of CoSi, or is buried in it. The face was cut from the crystal with a = 4.42 Å, with Co and Si outermost. In r²SCAN+rVV10 a thinner clean slab has a lower magnetic state, which isn't used.", "method": "Plane-wave PAW DFT in VASP 6.6.1, with its usual datasets at 450 eV. rev-vdW-DF2 made the structures, from the proposals of the learned potential PET-MAD. RPBE, BEEF-vdW and r²SCAN+rVV10 are single points on those, with all lengths scaled to each one's own lattice. The face is an ideal one, in a small cell with no other defect, and energies are electronic unless they say otherwise. The slab is Co40Si40, 9.7 Å thick with its lowest 24 atoms held, in a cell of 0.78 nm² by 23.3 Å. Its k-mesh is 3×3 for structures and 4×4 shifted for energies, which are extrapolated from a Gaussian smearing of 0.2 eV, and have a dipole correction. The slab's runs have no spin, and each state was tested for a magnet from one start in rev-vdW-DF2. Against rev-vdW-DF2's, lengths are +0.9% in RPBE, +0.3% in BEEF-vdW, -0.9% in r²SCAN+rVV10. The guest is counted from solid α-Sn, and the atom that it replaces from solid Si, which needn't be in equilibrium with this compound.", "search": "One Si atom was replaced in each of 4 of its planes. At each site, PET-MAD relaxed 32 starts up to 1.5 Å off the site, and DFT the lowest one or two that stayed within 2.4 Å of it and left the other atoms on theirs. Any structure in which whole planes of the film had slid was set aside, even if lower, since these values are for the unfaulted film. The guest may be lower between the atoms, on top of the face, or where a neighbour has filled the site, none of which is sought here, and nor is any barrier.", "known_errors": ["Our check against measurements, mostly quoted ones, had only lone atoms in pure metals, with no halogen and only two on a lattice site. It added the interstitials' zero-point energies. For the deepest H's energy against the enthalpy of solution in the bulk, in 14 cases (H), rev-vdW-DF2 was off by a mean 0.11 eV (24% of their mean size), and by 21% in the changes between them, which met our mark. The first figure is 42% in RPBE, 52% in BEEF-vdW and 23% in r²SCAN+rVV10. For the face's state against the deepest, beside the enthalpy of segregation, in 15 cases (C, S, Si and H), rev-vdW-DF2 was off by a mean 0.29 eV (23% of their mean size), and by 56% in the changes between them, which missed our mark. The first figure is 25% in RPBE, 25% in BEEF-vdW and 30% in r²SCAN+rVV10. Those on a lattice site were off by 0.70 eV (50%) and 0.75 eV (79%), against measurements that we had marked beforehand as weak.", "In random samples, the differences between a case's states and tops moved by a mean 0.01 eV (1% of their mean size) and at most 0.10 eV, in 174 cases, with two more k-points each way in rev-vdW-DF2. Lone atoms' formation energies then moved by a mean 0.01 eV (1% of their mean size) and at most 0.14 eV, in 171 cases. The Bader charges' grid wasn't tested.", "Our DFT code, a second code with its own datasets, differed on the energies between states and tops by a mean 0.02 eV (1% of their mean size) and at most 0.14 eV, in 122 cases, and in r²SCAN+rVV10 by a mean 0.02 eV (1% of their mean size) and at most 0.15 eV, in 122 cases. It didn't repeat the formation energies.", "On lattice sites, a larger slab moved those differences in rev-vdW-DF2 by a mean 0.11 eV (13% of their mean size) and at most 0.53 eV, in 18 cases, and the formation energies by a mean 0.09 eV (5% of their mean size) and at most 0.59 eV, in 20 cases.", "Between the atoms, a larger slab moved those differences in rev-vdW-DF2 by a mean 0.08 eV (4% of their mean size) and at most 0.37 eV, in 9 cases, and the formation energies by a mean 0.05 eV (4% of their mean size) and at most 0.20 eV, in 9 cases.", "With three times the starts, on the same potential, 1 of 119 states and 1 of 15 tops were new or over 0.05 eV lower."], "sites": [{"site_under_the_outermost_atoms_Å": 0.0, "the_guest_lies": "in the site", "formation_energy_eV": {"rev-vdW-DF2": 0.23, "RPBE": 0.36, "BEEF-vdW": 0.26, "r²SCAN+rVV10": 0.38, "range": "0.15 eV, 49% of their mean size", "signs": "agree"}, "energy_over_that_at_4.4_Å_eV": {"rev-vdW-DF2": -2.18, "RPBE": -2.17, "BEEF-vdW": -2.28, "r²SCAN+rVV10": -2.31, "range": "0.14 eV, 6% of their mean size", "signs": "agree"}, "in_rev-vdW-DF2": {"move_off_the_site_Å": 0.65, "height_over_the_clean_face's_outermost_atoms_Å": 0.65, "nearest_neighbours_Å": {"Co": [2.53, 2.54, 2.63, 2.79, 2.93], "Si": [2.92, 2.97]}, "bader_charge_e": 0.34, "largest_move_of_a_film_atom_Å": 0.11, "it_and_its_neighbours_Å": "Sn 0.00 0.00 0.65; Co -0.80 -2.30 -0.04; Co -0.78 2.32 -0.04; Co -2.16 0.00 -0.86; Co 2.34 0.02 -0.88; Si 1.45 2.16 -0.66; Co 0.13 -0.93 -2.13; Si 1.45 -2.24 -0.67"}}, {"site_under_the_outermost_atoms_Å": 0.6, "the_guest_lies": "beside or over the vacancy, rather than in it", "formation_energy_eV": {"rev-vdW-DF2": 0.89, "RPBE": 0.98, "BEEF-vdW": 0.96, "r²SCAN+rVV10": 1.04, "range": "0.15 eV, 16% of their mean size", "signs": "agree"}, "energy_over_that_at_4.4_Å_eV": {"rev-vdW-DF2": -1.53, "RPBE": -1.55, "BEEF-vdW": -1.58, "r²SCAN+rVV10": -1.66, "range": "0.13 eV, 8% of their mean size", "signs": "agree"}, "in_rev-vdW-DF2": {"move_off_the_site_Å": 1.46, "height_over_the_clean_face's_outermost_atoms_Å": 0.81, "nearest_neighbours_Å": {"Co": [2.41, 2.51, 2.88, 2.89], "Si": [2.8, 2.83]}, "bader_charge_e": 0.36, "largest_move_of_a_film_atom_Å": 0.14, "it_and_its_neighbours_Å": "Sn 0.00 0.00 0.81; Co 2.25 0.04 -0.05; Co -2.37 0.01 -0.01; Si -1.52 -2.20 -0.04; Si -1.52 2.23 -0.04; Co 0.76 -2.24 -0.83; Co 0.76 2.24 -0.85"}}, {"site_under_the_outermost_atoms_Å": 3.0, "the_guest_lies": "in the site", "formation_energy_eV": {"rev-vdW-DF2": 2.31, "RPBE": 2.42, "BEEF-vdW": 2.45, "r²SCAN+rVV10": 2.56, "range": "0.25 eV, 10% of their mean size", "signs": "agree"}, "energy_over_that_at_4.4_Å_eV": {"rev-vdW-DF2": -0.11, "RPBE": -0.11, "BEEF-vdW": -0.1, "r²SCAN+rVV10": -0.13, "range": "0.03 eV, 27% of their mean size", "signs": "agree"}, "in_rev-vdW-DF2": {"move_off_the_site_Å": 0.1, "height_over_the_clean_face's_outermost_atoms_Å": -2.88, "nearest_neighbours_Å": {"Co": [2.43, 2.46, 2.47, 2.48, 2.5, 2.52, 2.58], "Si": [2.75, 2.79, 2.82, 2.84, 2.84, 2.92]}, "bader_charge_e": 0.5, "largest_move_of_a_film_atom_Å": 0.26, "it_and_its_neighbours_Å": "Sn 0.00 0.00 -2.88; Co -2.28 0.00 -2.04; Co -0.02 0.99 -0.62; Co -0.93 2.28 -3.00; Co 1.40 -1.38 -4.38; Co 2.38 -0.01 -2.09; Co -0.92 -2.34 -3.05; Co 0.07 0.91 -5.30; Si 1.45 -2.22 -2.15; Si 1.40 2.27 -2.09; Si -2.23 0.87 -4.37; Si 2.25 0.83 -4.40; Si -0.81 -1.41 -5.21; Si -0.87 -1.31 -0.42"}}, {"site_under_the_outermost_atoms_Å": 4.4, "the_guest_lies": "in the site", "formation_energy_eV": {"rev-vdW-DF2": 2.42, "RPBE": 2.53, "BEEF-vdW": 2.55, "r²SCAN+rVV10": 2.69, "range": "0.27 eV, 11% of their mean size", "signs": "agree"}, "in_rev-vdW-DF2": {"move_off_the_site_Å": 0.05, "height_over_the_clean_face's_outermost_atoms_Å": -4.34, "nearest_neighbours_Å": {"Co": [2.45, 2.45, 2.45, 2.46, 2.51, 2.52, 2.52], "Si": [2.79, 2.79, 2.79, 2.81, 2.81, 2.81]}, "bader_charge_e": 0.51, "largest_move_of_a_film_atom_Å": 0.18, "it_and_its_neighbours_Å": "Sn 0.00 0.00 -4.34; Co -2.27 0.05 -5.28; Co -0.93 -2.27 -4.30; Co 1.40 1.41 -2.91; Co 0.05 -0.93 -6.62; Co 0.09 -0.87 -1.99; Co -0.90 2.35 -4.29; Co 2.35 0.06 -5.27; Si 1.43 2.24 -5.17; Si 1.40 -2.25 -5.21; Si -2.23 -0.87 -2.91; Si -0.86 1.39 -6.63; Si -0.81 1.45 -2.07; Si 2.25 -0.82 -2.87"}}], "doubts": ["Some of these results are doubtful; see the notes after them."], "notes_on_the_results": {"doubts": ["The clean slab may be a magnet, as its test with spin gave no usable energy."]}, "run_times": ["rev-vdW-DF2 single points on a crystal at several volumes in VASP, 3 runs (2 to 8 atoms): 395 to 525 s each on 16 vCPUs (AMD EPYC).", "RPBE single points on a crystal at several volumes in VASP, 3 runs (2 to 8 atoms): 23 to 93 s each on 16 vCPUs (AMD EPYC, Intel Xeon).", "BEEF-vdW single points on a crystal at several volumes in VASP, 3 runs (2 to 8 atoms): 395 to 598 s each on 16 vCPUs (AMD EPYC, Intel Xeon).", "r²SCAN+rVV10 single points on a crystal at several volumes in VASP, 3 runs (2 to 8 atoms): 303 to 367 s each on 16 vCPUs (AMD EPYC).", "a search with the learned potential PET-MAD, 5 runs (80 atoms): 45 to 114 s each on 16 vCPUs (AMD EPYC, Intel Xeon).", "rev-vdW-DF2 relaxation of a slab in VASP, with the learned potential PET-MAD choosing the steps, 6 runs (80 atoms): 822 to 1,250 s each on 16 vCPUs (AMD EPYC, Intel Xeon).", "rev-vdW-DF2 single point on a slab in VASP, with Bader's charges by critic2, 5 runs (80 atoms): 793 to 1,045 s each on 16 vCPUs (AMD EPYC).", "RPBE, BEEF-vdW and r²SCAN+rVV10 single points on a slab in VASP, 5 runs (80 atoms): 2,099 to 5,235 s each on 16 vCPUs (AMD EPYC).", "rev-vdW-DF2 test for spin in VASP, 5 runs (80 atoms): 2,034 to 17,150 s each on 16 vCPUs (AMD EPYC, Intel Xeon)."]}